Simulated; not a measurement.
{"formula": "TiMo8", "space_group": "C2/m", "property": "relaxed structure and formation energy", "method": {"name": "r²SCAN", "program": "dft", "known_error": "On alloys and other crystals with few anions or none in our tests, it missed measured formation enthalpies by 0.05 eV per atom and volumes by 1.5% on average. Its competing phases and elements may have used any of our builds. Put on one zero, their energies agreed within 0.13 meV per atom in nine of ten, but about one magnetic run in fifty ended in another state."}, "notes": ["A learned potential took the relaxation's first steps, and DFT finished it. No distortion of lower symmetry was looked for, except any that an order of spins or orbitals brings, so the crystal may be unstable against one.", "The hull is built from a list of measured and predicted phases of these elements, in the same method. Most of those were relaxed by a learned potential and then loosely by DFT, which in a few left the potential's cell as it was.", "In our tests the cohesive energies of 22 transition metals missed by 0.4 eV per atom on average, and a compound carries its elements' errors in proportion.", "The states at the Fermi level are averaged over about 0.1 eV.", "A label such as Mo1 counts that element's sites, in the structure's order.", "The formation energy is relative to ω-Ti (lower in r²SCAN than its usual form) and bcc Mo."], "values": {"formation_energy_eV_per_atom": -0.086, "energy_above_hull_meV_per_atom": 0, "cohesive_energy_eV_per_atom": 5.61, "band_gap_eV": 0.0, "states_at_fermi_level_per_eV_per_atom": 0.53, "unenhanced_sommerfeld_coefficient_mJ_per_K2_per_mol_of_atoms": 1.24, "density_g_per_cm3": 9.63, "volume_Å3_per_atom": 15.62, "magnetic_order": "none", "dimensions_of_bonding": 3, "is_polar": false, "nearest_neighbours_Å": {"Mo–Mo": 2.71, "Ti–Mo": 2.73}, "neighbours": {"Ti": "14 Mo (8 at 2.73 to 2.75 and 6 at 3.13 Å)", "Mo1": "12 Mo (7 at 2.71 to 2.75 and 5 at 3.13 to 3.17 Å) and 2 Ti at 2.75 and 3.13 Å", "Mo2": "13 Mo (7 at 2.71 to 2.74 and 6 at 3.13 to 3.17 Å) and 1 Ti at 2.73 Å", "Mo3": "12 Mo (8 at 2.71 to 2.75 and 4 at 3.14 to 3.18 Å) and 2 Ti at 3.13 Å", "Mo4": "12 Mo (6 at 2.71 to 2.73 and 6 at 3.15 to 3.18 Å) and 2 Ti at 2.74 Å"}, "lowest_mixture_of_other_formulas": [{"formula": "Ti2Mo13", "space_group": "P-1", "share_of_atoms": 0.556, "formation_energy_eV_per_atom": -0.098, "structure_is_by_analogy": true}, {"formula": "TiMo11", "space_group": "Cmmm", "share_of_atoms": 0.444, "formation_energy_eV_per_atom": -0.064, "structure_is_by_analogy": true}], "energy_above_that_mixture_meV_per_atom": -3}, "structure": {"cell": {"a": 12.985, "b": 4.454, "c": 5.224, "beta": 111.5}, "sites": [["Ti", "2a", 0, 0, 0], ["Mo", "4i", 0.1111, 0, 0.561], ["Mo", "4i", 0.2227, 0, 0.1125], ["Mo", "4i", 0.3345, 0, 0.6711], ["Mo", "4i", 0.4438, 0, 0.2239]], "relaxed_in": "r²SCAN", "before_relaxation": {"source": "a guess, made by putting other elements into another crystal's structure, and relaxing or resizing it with learned potentials", "space_group": "C2/m", "cell": {"a": 13.019, "b": 4.464, "c": 5.242, "beta": 111.48}, "sites": [["Ti", "2a", 0, 0, 0], ["Mo", "4i", 0.1109, 0, 0.5629], ["Mo", "4i", 0.2229, 0, 0.112], ["Mo", "4i", 0.3342, 0, 0.6714], ["Mo", "4i", 0.4431, 0, 0.2241]]}}, "notes_on_the_results": {"notes": ["Another structure of this formula, one from OQMD in space group I4/mmm, lies 2 meV per atom above the crystal, which counts as a tie, and has nearly the same volume.", "The relaxed crystal is itself among the listed phases, one built by analogy with a form of TiV₂Mo₆.", "No lower state came from starting with parallel or opposed spins."]}, "run_times": {"relaxation_and_ground_state": ["The learned potential PET-MAD, first guess at the structure, which DFT may not use (9 atoms): 12 s on 4 vCPUs (Intel Xeon).", "r²SCAN single point, 5 runs (9 atoms): from 13 s (243 k-points, light settings) to 18 s (60 k-points, spin-polarised) on 4 vCPUs (Intel Xeon), summing to 78 s.", "r²SCAN single point, 8 runs: from 7 s (9 atoms, 243 k-points, spin-polarised, light settings) to 51 s (18 atoms, 120 k-points, spin-polarised, light settings) on 16 vCPUs, summing to 2.2 min.", "r²SCAN relaxation, 2 runs (9 atoms): 13 s (288 k-points, 5 steps) and 13 s (768 k-points, 4 steps) on 16 vCPUs.", "r²SCAN single point with band energies (9 atoms, 320 k-points, bands at 465 k-points): 21 s on 16 vCPUs (Intel Xeon).", "Together these used 54 vCPU-minutes."]}}